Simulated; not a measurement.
{"formula": "C12H20N2O5", "space_group": "P-1", "property": "band gap", "method": {"name": "HSE06, without phonons or spin–orbit coupling, but for the values that name the coupling", "program": "dft", "known_error": ""}, "notes": ["HSE06's band edges were sought on its k-mesh, at points where the ground state's bands lie at or near their edges, and where its own levels pointed to a narrower gap. So a place that symmetry doesn't fix is usually taken from those bands, and is only rough.", "Coordinates of k are in the reciprocal axes of the conventional cell."], "caution": "The crystal's structure or ground state is in some doubt; see the notes after the results.", "structure": {"cell": {"a": 4.797, "b": 11.391, "c": 11.389, "alpha": 82.84, "beta": 91.94, "gamma": 80.9}, "sites": [["C", "2i", 0.0096, 0.3804, 0.2352], ["C", "2i", -0.0136, 0.8569, 0.4611], ["C", "2i", 0.0518, 0.6178, 0.2886], ["C", "2i", 0.1288, 0.4485, 0.646], ["C", "2i", 0.1435, 0.5739, 0.6748], ["C", "2i", 0.1825, 0.4479, 0.1687], ["C", "2i", 0.2037, 0.5715, 0.1992], ["C", "2i", 0.2791, 0.8402, 0.9427], ["C", "2i", 0.2613, 0.8495, 0.074], ["C", "2i", 0.2997, 0.8297, 0.4945], ["C", "2i", 0.3679, 0.7518, 0.6134], ["C", "2i", 0.4493, 0.7446, 0.1495], ["H", "2i", -0.0012, 0.709, 0.7854], ["H", "2i", 0.1031, 0.2264, 0.5319], ["H", "2i", 0.0409, 0.8547, 0.0979], ["H", "2i", 0.0564, 0.7087, 0.3063], ["H", "2i", 0.1221, 0.0861, 0.4781], ["H", "2i", 0.1609, 0.9208, 0.89], ["H", "2i", 0.1861, 0.7631, 0.9216], ["H", "2i", 0.2537, 0.0491, 0.675], ["H", "2i", 0.2475, 0.7913, 0.6822], ["H", "2i", 0.3326, 0.9319, 0.0938], ["H", "2i", 0.2388, 0.9917, 0.3002], ["H", "2i", 0.3327, 0.2565, 0.875], ["H", "2i", 0.3839, 0.9125, 0.4998], ["H", "2i", 0.4154, 0.585, 0.5466], ["H", "2i", 0.4117, 0.7842, 0.4266], ["H", "2i", 0.4084, 0.2536, 0.3612], ["H", "2i", 0.4429, 0.7558, 0.2431], ["H", "2i", 0.3685, 0.2601, 0.0891], ["H", "2i", 0.4731, 0.583, 0.0699], ["H", "2i", 0.3955, 0.0822, 0.2196], ["O", "2i", -0.0525, 0.9156, 0.3417], ["O", "2i", 0.279, 0.4107, 0.5672], ["O", "2i", 0.3253, 0.4108, 0.086], ["O", "2i", 0.5657, 0.8269, 0.9087], ["O", "2i", 0.4105, 0.028, 0.2945], ["N", "2i", 0.3124, 0.6309, 0.6083], ["N", "2i", 0.3798, 0.6276, 0.1343]], "relaxed_in": "r²SCAN+rVV10", "starting_structure": "a measured one from the Crystallography Open Database"}, "values": {"band_gap_eV": 2.36, "gap_type": "indirect, but nearly direct", "valence_top_at": "near k = (0.31, 0.33, −0.4)", "conduction_bottom_at": "near k = (0.29, 0.63, 0.18)", "least_direct_gap_eV": 2.39, "least_direct_gap_at": "near k = (0.31, 0.54, 0.26)", "band_gap_with_spin_orbit_eV": 2.36}, "ground_state": {"method": "r²SCAN+rVV10", "program": "dft", "energy_above_hull_meV_per_atom": 154, "band_gap_eV": 1.67, "magnetic_order": "none"}, "notes_on_the_results": {"notes": ["Spin–orbit coupling doesn't change the gap in r²SCAN on this structure, and so is taken not to change HSE06's.", "The remaining notes are on the crystal's structure and ground state.", "The crystal's relaxation moved far from the starting structure.", "Its volume ends 9% smaller than in the measured structure from which it began. The calculation leaves out thermal and zero-point expansion."]}, "run_times": {"this_property": ["HSE06 single point with band energies (78 atoms, 20 k-points, bands at 9 k-points): 84 s on 32 vCPUs (Intel Xeon).", "r²SCAN single point, 2 runs (78 atoms): 11 s (16 k-points) and 27 s (72 k-points) on 16 vCPUs (Intel Xeon).", "r²SCAN single point with band energies, 2 runs (78 atoms, 16 k-points): 19 s (bands at 60 k-points) and 43 s (bands at 76 k-points) on 16 vCPUs.", "r²SCAN+SOC single point with band energies (78 atoms, 16 k-points, with a search for the band edges over many further k-points): 51 s on 16 vCPUs (Intel Xeon).", "Together these used 85 vCPU-minutes.", "Of these, the runs added for a study of the band edges with spin–orbit coupling (methods run: r²SCAN, r²SCAN+SOC) used 40 vCPU-minutes.", "A calculation may also rest on runs that weren't added for it."]}}